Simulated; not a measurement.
{"formula": "Nd2Sn2O7", "space_group": "Fd-3m", "property": "elastic stiffness", "method": {"name": "r²SCAN, from the stresses under strains of about 1% with the atoms relaxed, at 0 K", "program": "our DFT code", "known_error": "In our tests of r²SCAN on semiconductors and insulators without moments, the bulk modulus was typically 6% from the measured one (167 crystals), and the shear modulus 4%, mostly too high (57)."}, "notes": ["The constants are the independent ones, in Voigt's notation.", "The first three moduli are a polycrystal's, as Hill's means of Reuss's and Voigt's bounds, and they give the sound speeds and the Debye temperature. The hydrostatic bulk modulus is a single crystal's, in the limit of zero pressure. The minimum conductivity is Cahill's estimate of what vibrations alone would carry in the same solid fully disordered, at high temperature, and isn't the crystal's.", "An elastically stable crystal can still have unstable vibrations.", "With 4f held in the core, any softening from those electrons' order or their response to a strain is left out. In our tests on 19 such crystals of trivalent lanthanides, eight of them elements, the bulk modulus was typically 4% from the measured one.", "The values leave out spin–orbit coupling.", "The remaining notes are on the crystal's structure and ground state.", "Nd is calculated as trivalent, with its 4f electrons held in the core, so their moment and levels are left out. Its PAW file is pslibrary's, regenerated with an added f projector that was set by agreement with VASP.", "The gap in r²SCAN is usually too narrow, but the 4f levels that are left out, above all Pr's and Tb's, can really lie inside a wide gap, and make the real one narrower still.", "The ground state's values with spin–orbit coupling are our DFT code's without it, plus the changes that VASP finds in r²SCAN, since our DFT code can't add it with our PAW files that hold 4f electrons in the core."], "values": {"bulk_modulus_GPa": 181, "shear_modulus_GPa": 94.7, "young_modulus_GPa": 242, "poisson_ratio": 0.28, "elastically_stable": true, "elastic_constants_GPa": {"C11": 303, "C12": 120, "C44": 96.6}, "density_g_per_cm3": 7.08, "hydrostatic_bulk_modulus_GPa": 181, "bulk_modulus_bounds_GPa": [181, 181], "shear_modulus_bounds_GPa": [94.7, 94.7], "universal_anisotropy_index": 0.0, "bulk_over_shear_modulus": 1.91, "young_moduli_along_x_y_z_GPa": [236, 236, 236], "linear_compressibilities_along_x_y_z_per_TPa": [1.84, 1.84, 1.84], "longitudinal_sound_speed_km_per_s": 6.58, "transverse_sound_speed_km_per_s": 3.66, "mean_sound_speed_km_per_s": 4.07, "debye_temperature_K": 508, "minimum_lattice_thermal_conductivity_W_per_m_K": 1.4}, "measured": ["The measured hardness is 11.2 GPa, a Vickers hardness (quoted by Chernyshev, Physics of the Solid State, 2021).", "A hardness depends on the load, and on the sample's defects and grain size.", "Measured: bulk modulus 199.2 GPa (powder, ultrasonic resonance).", "Measured: bulk modulus 199 GPa (polycrystal, ultrasonic resonance)."], "structure": {"origin_choice": 2, "cell": {"a": 10.616}, "sites": [["Nd", "16c", 0, 0, 0], ["Sn", "16d", 0.5, 0.5, 0.5], ["O", "8a", 0.125, 0.125, 0.125], ["O", "48f", 0.4175, 0.125, 0.125]], "relaxed_in": "r²SCAN", "starting_structure": "a calculated one from the Materials Project"}, "ground_state": {"method": "r²SCAN", "program": "our DFT code", "energy_above_hull_meV_per_atom": 0, "magnetic_order_without_4f_moments": "none"}, "run_times": {"this_property": ["Our DFT code, r²SCAN relaxation in a fixed cell for the elastic constants, 2 runs (22 atoms, 4×4×4 k-mesh, 3 steps): 8 to 17 s each on 16 vCPUs."]}}